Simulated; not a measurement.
{"formula": "NaCd4P3", "space_group": "R-3m", "property": "electric field gradients and quadrupole couplings", "method": {"name": "r²SCAN", "program": "dft", "known_error": "In our tests on 74 crystals, 83 quadrupole couplings of various elements lay typically 10% from the measured ones, and within 25% four times in five, though small ones can be far off."}, "notes": ["The gradients are for atoms at rest. Vzz is the tensor's principal value of largest size. A site's number counts its element's sites in the structure's order."], "caution": "The crystal's structure or ground state is in some doubt; see the notes after the results.", "structure": {"cell": {"a": 4.346, "c": 33.447}, "sites": [["Na", "3a", 0, 0, 0], ["Cd", "6c", 0, 0, 0.2005], ["Cd", "6c", 0, 0, 0.4018], ["P", "3b", 0, 0, 0.5], ["P", "6c", 0, 0, 0.278]], "relaxed_in": "r²SCAN", "starting_structure": "a calculated one from the Open Quantum Materials Database"}, "values": {"sites": {"Na": {"Vzz_1e21_V_per_m2": 0.0}, "Cd1": {"Vzz_1e21_V_per_m2": -7.89, "asymmetry": 0.0}, "Cd2": {"Vzz_1e21_V_per_m2": 20.4, "asymmetry": 0.0}, "P1": {"Vzz_1e21_V_per_m2": -2.88, "asymmetry": 0.0}, "P2": {"Vzz_1e21_V_per_m2": 0.8, "asymmetry": 0.0}}}, "ground_state": {"method": "r²SCAN", "program": "dft", "energy_above_hull_meV_per_atom": 0, "magnetic_order": "none"}, "notes_on_the_results": {"notes": ["At Na, Vzz is under 0.005 in size, and is counted as zero.", "The remaining notes are on the crystal's structure and ground state.", "In r²SCAN, a gap as narrow as this crystal's is often half the real one, or less."]}, "run_times": {"this_property": ["r²SCAN single point with electric field gradients (8 atoms, 338 k-points): 12 s on 4 vCPUs (AMD EPYC)."]}}